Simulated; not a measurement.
{"material": "amorphous Er₀.₆Nb₀.₄O₁.₉ on GaN", "family": "amorphous insulators on GaN and silicon carbide", "design": {"channel": "GaN", "host": "Er", "guest": "Nb", "share": 0.4, "nitrogen": 0}, "what": "one periodic stack of amorphous Er₀.₆Nb₀.₄O₁.₉ and GaN(0001), with two interfaces", "formula": "Er22Ga120Nb14H18N120O77", "method": "Quenched from the melt with the learned potential PET-MAD, and partly relaxed in r²SCAN (our DFT code) with the channel's inner planes held. The barriers use this stack's line-up, HSE06 edges for the channel, and dielectric-dependent PBE0 edges for the vibrating glass. The channel is two mirrored halves, whose backs are capped with hydrogen and face each other across a gap.", "check_against_measurements": {"summary": "Barriers for holes were compared with 18 photoemission values from three groups, mostly of simple oxides on GaN. A change of insulator within one group's values was 0.63 eV off, against 1.03 eV for predicting no change, but among the metal oxides alone it was hardly better than predicting no change. Barriers for electrons failed the same check (1.6 eV off, no better than no change), and oxynitrides, the interface's own dipole and the other properties are unchecked.", "properties": {"barrier for holes": {"bar": "missed, with an error in a change of 0.63 eV, where 0.5 was allowed and predicting no change gives 1.03", "least_change_taken_as_resolved": "0.65 eV"}}, "failed": {"barrier for electrons": "an error in a change of 1.63 eV, against a bar of 0.50 and 1.60 for predicting no change"}}, "known_limit": "Against 12 measured cases on GaN and SiC, ten of this method's conduction edges were within about 0.8 eV, as often high as low. MgO's was about 3 eV too low, and that of an oxide of Al and Ti 1.5 eV too high. So a change in the barrier for electrons between insulators was no better than predicting none. Where our DFT code holds a lanthanide's 4f shell in the core, it uses pslibrary's PAW files with an added f projector. That projector was set by agreement with VASP, so a repeat in VASP isn't wholly independent.", "caveats": ["The learned potential treated Er as Y. DFT has Er with its 4f shell in the core, so the edges leave out any 4f levels.", "By our own rule, a cell is partly crystallised if its cations' strongest Bragg peak is over half a perfect crystal's. Glassy ones have 0.15 to 0.4 of it, and some lie between.", "The hybrid's gaps of these glasses can miss those of real films by about 2 eV either way. Silica's is 9.9 eV against a measured 8.9 (Afanas'ev and Stesmans, 2000), and MgO's barriers on GaN are 2.3 eV for holes and 0.1 for electrons, against a measured 1.2 and 2.8 (Supardan and colleagues, 2019)."], "quench_ps": 13.8, "partly_crystallised": false, "strongest_bragg_peak_of_the_cations": 0.283, "barriers_ev": {"electrons": 1.178, "holes": 1.038}, "r2scan_gap_at_one_k_point_ev": 2.048, "largest_force_left_ev_angstrom": 0.315, "structure_from_learned_potential": {"lattice_angstrom": [[9.567, 5.524, 0.0], [-9.567, 5.524, 0.0], [0.0, 0.0, 46.349]], "sites_fractional": [["Ga", 0.0001, 0.4928, 0.6079], ["Ga", 0.1602, 0.8278, 0.6062], ["Ga", 0.9979, 0.9989, 0.6032], ["Ga", 0.1664, 0.3327, 0.6035], ["Ga", 0.334, 0.6639, 0.6055], ["Ga", 0.3355, 0.1635, 0.6039], ["Ga", 0.4981, 0.4978, 0.6023], ["Ga", 0.6649, 0.8276, 0.6082], ["Ga", 0.5018, 0.0043, 0.6054], ["Ga", 0.6768, 0.3322, 0.6076], ["Ga", 0.8266, 0.6611, 0.6056], ["Ga", 0.8295, 0.1589, 0.6055], ["N", 0.1637, 0.6614, 0.5925], ["N", 0.3283, 0.9943, 0.5914], ["N", 0.1694, 0.166, 0.5909], ["N", 0.3306, 0.4981, 0.5901], ["N", 0.5016, 0.8343, 0.5929], ["N", 0.5057, 0.33, 0.5927], ["N", 0.6654, 0.6659, 0.5905], ["N", 0.8286, 0.9938, 0.5915], ["N", 0.6683, 0.166, 0.591], ["N", 0.8371, 0.4985, 0.5924], ["N", 0.9957, 0.8297, 0.592], ["N", 0.9967, 0.3276, 0.5919], ["Ga", 0.1658, 0.6654, 0.5501], ["Ga", 0.3325, 0.9985, 0.5494], ["Ga", 0.1672, 0.1668, 0.5488], ["Ga", 0.3328, 0.5003, 0.5486], ["Ga", 0.501, 0.8336, 0.5503], ["Ga", 0.5018, 0.3328, 0.5496], ["Ga", 0.6675, 0.668, 0.5491], ["Ga", 0.8316, 0.9988, 0.5495], ["Ga", 0.6669, 0.1669, 0.5494], ["Ga", 0.834, 0.4995, 0.5501], ["Ga", 0.9995, 0.8323, 0.5496], ["Ga", 0.999, 0.333, 0.5496], ["N", 0.0, 0.5, 0.5355], ["N", 0.1667, 0.8333, 0.5355], ["N", 0.0, 0.0, 0.5355], ["N", 0.1667, 0.3333, 0.5355], ["N", 0.3333, 0.6667, 0.5355], ["N", 0.3333, 0.1667, 0.5355], ["N", 0.5, 0.5, 0.5355], ["N", 0.6667, 0.8333, 0.5355], ["N", 0.5, 0.0, 0.5355], ["N", 0.6667, 0.3333, 0.5355], ["N", 0.8333, 0.6667, 0.5355], ["N", 0.8333, 0.1667, 0.5355], ["Ga", 0.0, 0.5, 0.4933], ["Ga", 0.1667, 0.8333, 0.4933], ["Ga", 0.0, 0.0, 0.4933], ["Ga", 0.1667, 0.3333, 0.4933], ["Ga", 0.3333, 0.6667, 0.4933], ["Ga", 0.3333, 0.1667, 0.4933], ["Ga", 0.5, 0.5, 0.4933], ["Ga", 0.6667, 0.8333, 0.4933], ["Ga", 0.5, 0.0, 0.4933], ["Ga", 0.6667, 0.3333, 0.4933], ["Ga", 0.8333, 0.6667, 0.4933], ["Ga", 0.8333, 0.1667, 0.4933], ["N", 0.1667, 0.6667, 0.4795], ["N", 0.3333, 1.0, 0.4795], ["N", 0.1667, 0.1667, 0.4795], ["N", 0.3333, 0.5, 0.4795], ["N", 0.5, 0.8333, 0.4795], ["N", 0.5, 0.3333, 0.4795], ["N", 0.6667, 0.6667, 0.4795], ["N", 0.8333, 1.0, 0.4795], ["N", 0.6667, 0.1667, 0.4795], ["N", 0.8333, 0.5, 0.4795], ["N", 0.0, 0.8333, 0.4795], ["N", 1.0, 0.3333, 0.4795], ["Ga", 0.1667, 0.6667, 0.4372], ["Ga", 0.3333, 1.0, 0.4372], ["Ga", 0.1667, 0.1667, 0.4372], ["Ga", 0.3333, 0.5, 0.4372], ["Ga", 0.5, 0.8333, 0.4372], ["Ga", 0.5, 0.3333, 0.4372], ["Ga", 0.6667, 0.6667, 0.4372], ["Ga", 0.8333, 1.0, 0.4372], ["Ga", 0.6667, 0.1667, 0.4372], ["Ga", 0.8333, 0.5, 0.4372], ["Ga", 0.0, 0.8333, 0.4372], ["Ga", 1.0, 0.3333, 0.4372], ["N", 0.0, 0.5, 0.4234], ["N", 0.1667, 0.8333, 0.4234], ["N", 0.0, 0.0, 0.4234], ["N", 0.1667, 0.3333, 0.4234], ["N", 0.3333, 0.6667, 0.4234], ["N", 0.3333, 0.1667, 0.4234], ["N", 0.5, 0.5, 0.4234], ["N", 0.6667, 0.8333, 0.4234], ["N", 0.5, 0.0, 0.4234], ["N", 0.6667, 0.3333, 0.4234], ["N", 0.8333, 0.6667, 0.4234], ["N", 0.8333, 0.1667, 0.4234], ["Ga", 0.0, 0.5, 0.3812], ["Ga", 0.1667, 0.8333, 0.3812], ["Ga", 0.0, 0.0, 0.3812], ["Ga", 0.1667, 0.3333, 0.3812], ["Ga", 0.3333, 0.6667, 0.3812], ["Ga", 0.3333, 0.1667, 0.3812], ["Ga", 0.5, 0.5, 0.3812], ["Ga", 0.6667, 0.8333, 0.3812], ["Ga", 0.5, 0.0, 0.3812], ["Ga", 0.6667, 0.3333, 0.3812], ["Ga", 0.8333, 0.6667, 0.3812], ["Ga", 0.8333, 0.1667, 0.3812], ["N", 0.1667, 0.6667, 0.3674], ["N", 0.3333, 1.0, 0.3674], ["N", 0.1667, 0.1667, 0.3674], ["N", 0.3333, 0.5, 0.3674], ["N", 0.5, 0.8333, 0.3674], ["N", 0.5, 0.3333, 0.3674], ["N", 0.6667, 0.6667, 0.3674], ["N", 0.8333, 1.0, 0.3674], ["N", 0.6667, 0.1667, 0.3674], ["N", 0.8333, 0.5, 0.3674], ["N", 0.0, 0.8333, 0.3674], ["N", 1.0, 0.3333, 0.3674], ["H", 0.3333, 1.0, 0.3454], ["H", 0.1667, 0.1667, 0.3454], ["H", 0.3333, 0.5, 0.3454], ["H", 0.5, 0.8333, 0.3454], ["H", 0.6667, 0.6667, 0.3454], ["H", 0.6667, 0.1667, 0.3454], ["H", 0.8333, 0.5, 0.3454], ["H", 0.0, 0.8333, 0.3454], ["H", 1.0, 0.3333, 0.3454], ["Ga", 0.0018, 0.5015, 0.0064], ["Ga", 0.1649, 0.8336, 0.9998], ["Ga", 0.007, 0.0057, 0.0009], ["Ga", 0.1737, 0.3337, 0.9987], ["Ga", 0.3329, 0.6669, 0.9985], ["Ga", 0.3337, 0.1662, 0.0037], ["Ga", 0.4987, 0.4987, 0.0015], ["Ga", 0.6686, 0.8358, 0.9977], ["Ga", 0.4928, 0.9957, 0.9987], ["Ga", 0.6563, 0.3275, 0.995], ["Ga", 0.8344, 0.6698, 0.0069], ["Ga", 0.8299, 0.1618, 0.9979], ["N", 0.1675, 0.6665, 0.0148], ["N", 0.3303, 0.9968, 0.015], ["N", 0.1678, 0.17, 0.0158], ["N", 0.3342, 0.5022, 0.0139], ["N", 0.5011, 0.8326, 0.013], ["N", 0.5035, 0.3352, 0.0146], ["N", 0.6669, 0.6688, 0.0141], ["N", 0.8351, 0.9999, 0.0133], ["N", 0.6645, 0.1674, 0.0119], ["N", 0.8295, 0.497, 0.0115], ["N", 0.9993, 0.8356, 0.015], ["N", 0.9998, 0.3314, 0.012], ["Ga", 0.1691, 0.6684, 0.0567], ["Ga", 0.3338, 0.9994, 0.0564], ["Ga", 0.1668, 0.1674, 0.0568], ["Ga", 0.3329, 0.5004, 0.0557], ["Ga", 0.5004, 0.8335, 0.0551], ["Ga", 0.5012, 0.3338, 0.0562], ["Ga", 0.665, 0.6678, 0.0566], ["Ga", 0.8331, 0.9996, 0.0554], ["Ga", 0.666, 0.1665, 0.0545], ["Ga", 0.8309, 0.4975, 0.0567], ["Ga", 0.002, 0.8357, 0.057], ["Ga", 0.0001, 0.3305, 0.0558], ["N", 0.0, 0.5, 0.0698], ["N", 0.1667, 0.8333, 0.0698], ["N", 0.0, 0.0, 0.0698], ["N", 0.1667, 0.3333, 0.0698], ["N", 0.3333, 0.6667, 0.0698], ["N", 0.3333, 0.1667, 0.0698], ["N", 0.5, 0.5, 0.0698], ["N", 0.6667, 0.8333, 0.0698], ["N", 0.5, 0.0, 0.0698], ["N", 0.6667, 0.3333, 0.0698], ["N", 0.8333, 0.6667, 0.0698], ["N", 0.8333, 0.1667, 0.0698], ["Ga", 0.0, 0.5, 0.1121], ["Ga", 0.1667, 0.8333, 0.1121], ["Ga", 0.0, 0.0, 0.1121], ["Ga", 0.1667, 0.3333, 0.1121], ["Ga", 0.3333, 0.6667, 0.1121], ["Ga", 0.3333, 0.1667, 0.1121], ["Ga", 0.5, 0.5, 0.1121], ["Ga", 0.6667, 0.8333, 0.1121], ["Ga", 0.5, 0.0, 0.1121], ["Ga", 0.6667, 0.3333, 0.1121], ["Ga", 0.8333, 0.6667, 0.1121], ["Ga", 0.8333, 0.1667, 0.1121], ["N", 0.1667, 0.6667, 0.1259], ["N", 0.3333, 1.0, 0.1259], ["N", 0.1667, 0.1667, 0.1259], ["N", 0.3333, 0.5, 0.1259], ["N", 0.5, 0.8333, 0.1259], ["N", 0.5, 0.3333, 0.1259], ["N", 0.6667, 0.6667, 0.1259], ["N", 0.8333, 1.0, 0.1259], ["N", 0.6667, 0.1667, 0.1259], ["N", 0.8333, 0.5, 0.1259], ["N", 0.0, 0.8333, 0.1259], ["N", 1.0, 0.3333, 0.1259], ["Ga", 0.1667, 0.6667, 0.1681], ["Ga", 0.3333, 1.0, 0.1681], ["Ga", 0.1667, 0.1667, 0.1681], ["Ga", 0.3333, 0.5, 0.1681], ["Ga", 0.5, 0.8333, 0.1681], ["Ga", 0.5, 0.3333, 0.1681], ["Ga", 0.6667, 0.6667, 0.1681], ["Ga", 0.8333, 1.0, 0.1681], ["Ga", 0.6667, 0.1667, 0.1681], ["Ga", 0.8333, 0.5, 0.1681], ["Ga", 0.0, 0.8333, 0.1681], ["Ga", 1.0, 0.3333, 0.1681], ["N", 0.0, 0.5, 0.1819], ["N", 0.1667, 0.8333, 0.1819], ["N", 0.0, 0.0, 0.1819], ["N", 0.1667, 0.3333, 0.1819], ["N", 0.3333, 0.6667, 0.1819], ["N", 0.3333, 0.1667, 0.1819], ["N", 0.5, 0.5, 0.1819], ["N", 0.6667, 0.8333, 0.1819], ["N", 0.5, 0.0, 0.1819], ["N", 0.6667, 0.3333, 0.1819], ["N", 0.8333, 0.6667, 0.1819], ["N", 0.8333, 0.1667, 0.1819], ["Ga", 0.0, 0.5, 0.2241], ["Ga", 0.1667, 0.8333, 0.2241], ["Ga", 0.0, 0.0, 0.2241], ["Ga", 0.1667, 0.3333, 0.2241], ["Ga", 0.3333, 0.6667, 0.2241], ["Ga", 0.3333, 0.1667, 0.2241], ["Ga", 0.5, 0.5, 0.2241], ["Ga", 0.6667, 0.8333, 0.2241], ["Ga", 0.5, 0.0, 0.2241], ["Ga", 0.6667, 0.3333, 0.2241], ["Ga", 0.8333, 0.6667, 0.2241], ["Ga", 0.8333, 0.1667, 0.2241], ["N", 0.1667, 0.6667, 0.238], ["N", 0.3333, 1.0, 0.238], ["N", 0.1667, 0.1667, 0.238], ["N", 0.3333, 0.5, 0.238], ["N", 0.5, 0.8333, 0.238], ["N", 0.5, 0.3333, 0.238], ["N", 0.6667, 0.6667, 0.238], ["N", 0.8333, 1.0, 0.238], ["N", 0.6667, 0.1667, 0.238], ["N", 0.8333, 0.5, 0.238], ["N", 0.0, 0.8333, 0.238], ["N", 1.0, 0.3333, 0.238], ["H", 0.3333, 1.0, 0.26], ["H", 0.1667, 0.1667, 0.26], ["H", 0.3333, 0.5, 0.26], ["H", 0.5, 0.8333, 0.26], ["H", 0.6667, 0.6667, 0.26], ["H", 0.6667, 0.1667, 0.26], ["H", 0.8333, 0.5, 0.26], ["H", 0.0, 0.8333, 0.26], ["H", 1.0, 0.3333, 0.26], ["O", 0.0881, 0.3557, 0.8117], ["Er", 0.647, 0.1257, 0.9341], ["O", 0.0421, 0.0278, 0.9617], ["O", 0.1873, 0.6849, 0.6954], ["Nb", 0.2076, 0.1548, 0.9358], ["O", 0.6607, 0.8143, 0.8439], ["O", 0.5246, 0.5136, 0.9624], ["Er", 0.3361, 0.8226, 0.7935], ["O", 0.3339, 0.6664, 0.645], ["O", 0.9985, 0.7118, 0.723], ["O", 0.1593, 0.4661, 0.7251], ["O", 0.9876, 0.4678, 0.7659], ["Er", 0.207, 0.4744, 0.7744], ["O", 0.1303, 0.8021, 0.9628], ["Nb", 0.1004, 0.9154, 0.8781], ["O", 0.6708, 0.245, 0.7689], ["O", 0.1633, 0.0358, 0.7515], ["Er", 0.6197, 0.4126, 0.7894], ["O", 0.3492, 0.5142, 0.8453], ["O", 0.7088, 0.3179, 0.6473], ["O", 0.4017, 0.251, 0.8017], ["O", 0.7685, 0.0442, 0.8988], ["Er", 0.0916, 0.1881, 0.7297], ["Nb", 0.9645, 0.6504, 0.8186], ["O", 0.5984, 0.4484, 0.6866], ["O", 0.9681, 0.7949, 0.8442], ["O", 0.8683, 0.9707, 0.7287], ["Er", 0.2206, 0.8933, 0.7292], ["O", 0.786, 0.7476, 0.6945], ["O", 0.4051, 0.0, 0.7025], ["O", 0.9913, 0.4662, 0.6488], ["Er", 0.8707, 0.9785, 0.9321], ["O", 0.6789, 0.8131, 0.6481], ["O", 0.216, 0.0093, 0.9165], ["O", 0.2909, 0.6123, 0.9039], ["Nb", 0.6223, 0.6154, 0.67], ["O", 0.572, 0.5935, 0.9089], ["O", 0.476, 0.604, 0.6957], ["O", 0.7698, 0.0524, 0.8017], ["O", 0.8007, 0.6357, 0.6448], ["Er", 0.8715, 0.2878, 0.7991], ["O", 0.09, 0.0447, 0.6933], ["O", 0.187, 0.8032, 0.8823], ["O", 0.6443, 0.5398, 0.7526], ["O", 0.9576, 0.0977, 0.8523], ["O", 0.3275, 0.1687, 0.646], ["Er", 0.2133, 0.6192, 0.8611], ["Er", 0.968, 0.6469, 0.6723], ["O", 0.4112, 0.7947, 0.8385], ["Er", 0.3421, 0.8459, 0.6658], ["O", 0.4112, 0.6576, 0.7902], ["Er", 0.1339, 0.4221, 0.9251], ["Nb", 0.2458, 0.0852, 0.7893], ["O", 0.9157, 0.4564, 0.7013], ["O", 0.8169, 0.1422, 0.6456], ["O", 0.5005, 0.9089, 0.9059], ["Nb", 0.7783, 0.0092, 0.761], ["Nb", 0.8488, 0.2864, 0.6733], ["O", 0.4716, 0.9836, 0.9597], ["Er", 0.8724, 0.9158, 0.8205], ["Er", 0.2462, 0.5062, 0.6782], ["O", 0.3299, 0.1755, 0.9649], ["Nb", 0.905, 0.1983, 0.8757], ["O", 0.1452, 0.811, 0.6462], ["Er", 0.4579, 0.4307, 0.7251], ["Er", 0.2623, 0.8173, 0.9298], ["O", 0.3965, 0.0122, 0.7627], ["Er", 0.8291, 0.743, 0.7423], ["Nb", 0.5539, 0.4419, 0.9282], ["O", 0.4928, 0.5156, 0.6409], ["O", 0.7176, 0.4669, 0.905], ["O", 0.9341, 0.7268, 0.7869], ["O", 0.9466, 0.8783, 0.9002], ["O", 0.69, 0.1951, 0.6999], ["O", 0.17, 0.33, 0.6439], ["O", 0.2774, 0.3418, 0.7564], ["O", 0.8656, 0.3115, 0.9086], ["O", 0.6133, 0.9815, 0.7441], ["Er", 0.8491, 0.9655, 0.6778], ["O", 0.1952, 0.0885, 0.8618], ["O", 0.2143, 0.7163, 0.7548], ["Nb", 0.1772, 0.1762, 0.6631], ["O", 0.9316, 0.1965, 0.7594], ["O", 0.0378, 0.5744, 0.9257], ["O", 0.6816, 0.8318, 0.9581], ["O", 0.2641, 0.3117, 0.6942], ["Nb", 0.0547, 0.5605, 0.7309], ["Nb", 0.8945, 0.49, 0.8998], ["O", 0.8156, 0.1373, 0.9588], ["O", 0.97, 0.5488, 0.8637], ["O", 0.3793, 0.3085, 0.9148], ["O", 0.4892, 0.0338, 0.6438], ["O", 0.6394, 0.3241, 0.9549], ["O", 0.1351, 0.6539, 0.8157], ["O", 0.962, 0.2206, 0.6912], ["O", 0.2381, 0.9392, 0.8094], ["O", 0.0874, 0.3687, 0.8744], ["O", 0.4886, 0.2448, 0.7261], ["Er", 0.591, 0.9515, 0.8628], ["O", 0.0094, 0.0338, 0.6426], ["Nb", 0.5008, 0.6528, 0.8251], ["Nb", 0.5582, 0.1311, 0.7388], ["Er", 0.1839, 0.2694, 0.8407], ["O", 0.0629, 0.183, 0.9143], ["O", 0.8162, 0.4632, 0.8137], ["O", 0.7737, 0.8464, 0.7777], ["O", 0.1942, 0.3324, 0.9598], ["Er", 0.5226, 0.2121, 0.6745], ["O", 0.766, 0.1904, 0.8519], ["Er", 0.4924, 0.7178, 0.9291], ["O", 0.5985, 0.5656, 0.8163], ["O", 0.3195, 0.6628, 0.9593], ["O", 0.0968, 0.0929, 0.8061]]}, "structure_after_r2scan": {"lattice_angstrom": [[9.567, 5.524, 0.0], [-9.567, 5.524, 0.0], [0.0, 0.0, 46.349]], "sites_fractional": [["Ga", 0.9991, 0.4963, 0.6078], ["Ga", 0.1603, 0.8305, 0.606], ["Ga", 0.9989, 0.0031, 0.6035], ["Ga", 0.1668, 0.3369, 0.6037], ["Ga", 0.3346, 0.6676, 0.6061], ["Ga", 0.3355, 0.1667, 0.6042], ["Ga", 0.4989, 0.5018, 0.6024], ["Ga", 0.6661, 0.8312, 0.608], ["Ga", 0.5016, 0.0067, 0.606], ["Ga", 0.6754, 0.3343, 0.6076], ["Ga", 0.8265, 0.664, 0.606], ["Ga", 0.8292, 0.1619, 0.6062], ["N", 0.1639, 0.6641, 0.5925], ["N", 0.3285, 0.9975, 0.5916], ["N", 0.1702, 0.17, 0.591], ["N", 0.3312, 0.5019, 0.5903], ["N", 0.5019, 0.837, 0.5931], ["N", 0.5053, 0.3333, 0.5928], ["N", 0.6664, 0.6691, 0.5905], ["N", 0.8298, 0.998, 0.5916], ["N", 0.6681, 0.1682, 0.5913], ["N", 0.8362, 0.5011, 0.5924], ["N", 0.9957, 0.833, 0.5922], ["N", 0.9963, 0.3304, 0.5922], ["Ga", 0.1659, 0.6657, 0.5502], ["Ga", 0.3326, 0.999, 0.5495], ["Ga", 0.1674, 0.1674, 0.549], ["Ga", 0.3328, 0.5009, 0.5488], ["Ga", 0.5009, 0.834, 0.5505], ["Ga", 0.5018, 0.3332, 0.5498], ["Ga", 0.6678, 0.6685, 0.5492], ["Ga", 0.8317, 0.9994, 0.5496], ["Ga", 0.6669, 0.167, 0.5496], ["Ga", 0.8339, 0.5, 0.5502], ["Ga", 0.9993, 0.8327, 0.5498], ["Ga", 0.9987, 0.3332, 0.5498], ["N", 0.0, 0.5, 0.5355], ["N", 0.1667, 0.8333, 0.5355], ["N", 0.0, 0.0, 0.5355], ["N", 0.1667, 0.3333, 0.5355], ["N", 0.3333, 0.6667, 0.5355], ["N", 0.3333, 0.1667, 0.5355], ["N", 0.5, 0.5, 0.5355], ["N", 0.6667, 0.8333, 0.5355], ["N", 0.5, 0.0, 0.5355], ["N", 0.6667, 0.3333, 0.5355], ["N", 0.8333, 0.6667, 0.5355], ["N", 0.8333, 0.1667, 0.5355], ["Ga", 0.0, 0.5, 0.4933], ["Ga", 0.1667, 0.8333, 0.4933], ["Ga", 0.0, 0.0, 0.4933], ["Ga", 0.1667, 0.3333, 0.4933], ["Ga", 0.3333, 0.6667, 0.4933], ["Ga", 0.3333, 0.1667, 0.4933], ["Ga", 0.5, 0.5, 0.4933], ["Ga", 0.6667, 0.8333, 0.4933], ["Ga", 0.5, 0.0, 0.4933], ["Ga", 0.6667, 0.3333, 0.4933], ["Ga", 0.8333, 0.6667, 0.4933], ["Ga", 0.8333, 0.1667, 0.4933], ["N", 0.1667, 0.6667, 0.4795], ["N", 0.3333, 1.0, 0.4795], ["N", 0.1667, 0.1667, 0.4795], ["N", 0.3333, 0.5, 0.4795], ["N", 0.5, 0.8333, 0.4795], ["N", 0.5, 0.3333, 0.4795], ["N", 0.6667, 0.6667, 0.4795], ["N", 0.8333, 1.0, 0.4795], ["N", 0.6667, 0.1667, 0.4795], ["N", 0.8333, 0.5, 0.4795], ["N", 0.0, 0.8333, 0.4795], ["N", 1.0, 0.3333, 0.4795], ["Ga", 0.1667, 0.6667, 0.4372], ["Ga", 0.3333, 1.0, 0.4372], ["Ga", 0.1667, 0.1667, 0.4372], ["Ga", 0.3333, 0.5, 0.4372], ["Ga", 0.5, 0.8333, 0.4372], ["Ga", 0.5, 0.3333, 0.4372], ["Ga", 0.6667, 0.6667, 0.4372], ["Ga", 0.8333, 1.0, 0.4372], ["Ga", 0.6667, 0.1667, 0.4372], ["Ga", 0.8333, 0.5, 0.4372], ["Ga", 0.0, 0.8333, 0.4372], ["Ga", 1.0, 0.3333, 0.4372], ["N", 0.0, 0.5, 0.4234], ["N", 0.1667, 0.8333, 0.4234], ["N", 0.0, 0.0, 0.4234], ["N", 0.1667, 0.3333, 0.4234], ["N", 0.3333, 0.6667, 0.4234], ["N", 0.3333, 0.1667, 0.4234], ["N", 0.5, 0.5, 0.4234], ["N", 0.6667, 0.8333, 0.4234], ["N", 0.5, 0.0, 0.4234], ["N", 0.6667, 0.3333, 0.4234], ["N", 0.8333, 0.6667, 0.4234], ["N", 0.8333, 0.1667, 0.4234], ["Ga", 0.0, 0.5, 0.3812], ["Ga", 0.1667, 0.8333, 0.3812], ["Ga", 0.0, 0.0, 0.3812], ["Ga", 0.1667, 0.3333, 0.3812], ["Ga", 0.3333, 0.6667, 0.3812], ["Ga", 0.3333, 0.1667, 0.3812], ["Ga", 0.5, 0.5, 0.3812], ["Ga", 0.6667, 0.8333, 0.3812], ["Ga", 0.5, 0.0, 0.3812], ["Ga", 0.6667, 0.3333, 0.3812], ["Ga", 0.8333, 0.6667, 0.3812], ["Ga", 0.8333, 0.1667, 0.3812], ["N", 0.1667, 0.6667, 0.3674], ["N", 0.3333, 1.0, 0.3674], ["N", 0.1667, 0.1667, 0.3674], ["N", 0.3333, 0.5, 0.3674], ["N", 0.5, 0.8333, 0.3674], ["N", 0.5, 0.3333, 0.3674], ["N", 0.6667, 0.6667, 0.3674], ["N", 0.8333, 1.0, 0.3674], ["N", 0.6667, 0.1667, 0.3674], ["N", 0.8333, 0.5, 0.3674], ["N", 0.0, 0.8333, 0.3674], ["N", 1.0, 0.3333, 0.3674], ["H", 0.3333, 1.0, 0.3454], ["H", 0.1667, 0.1667, 0.3454], ["H", 0.3333, 0.5, 0.3454], ["H", 0.5, 0.8333, 0.3454], ["H", 0.6667, 0.6667, 0.3454], ["H", 0.6667, 0.1667, 0.3454], ["H", 0.8333, 0.5, 0.3454], ["H", 0.0, 0.8333, 0.3454], ["H", 1.0, 0.3333, 0.3454], ["Ga", 0.0018, 0.5005, 0.0044], ["Ga", 0.1679, 0.8328, 0.9968], ["Ga", 0.0072, 0.0062, 0.9996], ["Ga", 0.1717, 0.3332, 0.9997], ["Ga", 0.3334, 0.6609, 0.9989], ["Ga", 0.335, 0.1676, 0.0008], ["Ga", 0.501, 0.4985, 0.001], ["Ga", 0.6696, 0.8359, 0.9974], ["Ga", 0.4948, 0.993, 0.9984], ["Ga", 0.6627, 0.3271, 0.9963], ["Ga", 0.8349, 0.6689, 0.0066], ["Ga", 0.8303, 0.1618, 0.9975], ["N", 0.1684, 0.6663, 0.0135], ["N", 0.3319, 0.998, 0.0133], ["N", 0.1692, 0.1683, 0.0151], ["N", 0.3358, 0.4983, 0.0145], ["N", 0.5004, 0.8291, 0.013], ["N", 0.5044, 0.334, 0.0139], ["N", 0.6681, 0.669, 0.0139], ["N", 0.8364, 0.9995, 0.013], ["N", 0.6646, 0.1626, 0.0127], ["N", 0.8321, 0.498, 0.0126], ["N", 0.0027, 0.8356, 0.0133], ["N", 0.9992, 0.3312, 0.0124], ["Ga", 0.1688, 0.6685, 0.0559], ["Ga", 0.3339, 1.0, 0.0553], ["Ga", 0.1673, 0.1671, 0.0563], ["Ga", 0.3334, 0.4999, 0.056], ["Ga", 0.5004, 0.8333, 0.055], ["Ga", 0.5006, 0.333, 0.0557], ["Ga", 0.665, 0.6678, 0.0564], ["Ga", 0.8335, 0.9999, 0.0551], ["Ga", 0.6658, 0.1653, 0.0547], ["Ga", 0.8315, 0.4975, 0.0566], ["Ga", 0.0028, 0.8362, 0.0561], ["Ga", 0.9996, 0.3309, 0.0557], ["N", 0.0, 0.5, 0.0698], ["N", 0.1667, 0.8333, 0.0698], ["N", 0.0, 0.0, 0.0698], ["N", 0.1667, 0.3333, 0.0698], ["N", 0.3333, 0.6667, 0.0698], ["N", 0.3333, 0.1667, 0.0698], ["N", 0.5, 0.5, 0.0698], ["N", 0.6667, 0.8333, 0.0698], ["N", 0.5, 0.0, 0.0698], ["N", 0.6667, 0.3333, 0.0698], ["N", 0.8333, 0.6667, 0.0698], ["N", 0.8333, 0.1667, 0.0698], ["Ga", 0.0, 0.5, 0.1121], ["Ga", 0.1667, 0.8333, 0.1121], ["Ga", 0.0, 0.0, 0.1121], ["Ga", 0.1667, 0.3333, 0.1121], ["Ga", 0.3333, 0.6667, 0.1121], ["Ga", 0.3333, 0.1667, 0.1121], ["Ga", 0.5, 0.5, 0.1121], ["Ga", 0.6667, 0.8333, 0.1121], ["Ga", 0.5, 0.0, 0.1121], ["Ga", 0.6667, 0.3333, 0.1121], ["Ga", 0.8333, 0.6667, 0.1121], ["Ga", 0.8333, 0.1667, 0.1121], ["N", 0.1667, 0.6667, 0.1259], ["N", 0.3333, 1.0, 0.1259], ["N", 0.1667, 0.1667, 0.1259], ["N", 0.3333, 0.5, 0.1259], ["N", 0.5, 0.8333, 0.1259], ["N", 0.5, 0.3333, 0.1259], ["N", 0.6667, 0.6667, 0.1259], ["N", 0.8333, 1.0, 0.1259], ["N", 0.6667, 0.1667, 0.1259], ["N", 0.8333, 0.5, 0.1259], ["N", 0.0, 0.8333, 0.1259], ["N", 1.0, 0.3333, 0.1259], ["Ga", 0.1667, 0.6667, 0.1681], ["Ga", 0.3333, 1.0, 0.1681], ["Ga", 0.1667, 0.1667, 0.1681], ["Ga", 0.3333, 0.5, 0.1681], ["Ga", 0.5, 0.8333, 0.1681], ["Ga", 0.5, 0.3333, 0.1681], ["Ga", 0.6667, 0.6667, 0.1681], ["Ga", 0.8333, 1.0, 0.1681], ["Ga", 0.6667, 0.1667, 0.1681], ["Ga", 0.8333, 0.5, 0.1681], ["Ga", 0.0, 0.8333, 0.1681], ["Ga", 1.0, 0.3333, 0.1681], ["N", 0.0, 0.5, 0.1819], ["N", 0.1667, 0.8333, 0.1819], ["N", 0.0, 0.0, 0.1819], ["N", 0.1667, 0.3333, 0.1819], ["N", 0.3333, 0.6667, 0.1819], ["N", 0.3333, 0.1667, 0.1819], ["N", 0.5, 0.5, 0.1819], ["N", 0.6667, 0.8333, 0.1819], ["N", 0.5, 0.0, 0.1819], ["N", 0.6667, 0.3333, 0.1819], ["N", 0.8333, 0.6667, 0.1819], ["N", 0.8333, 0.1667, 0.1819], ["Ga", 0.0, 0.5, 0.2241], ["Ga", 0.1667, 0.8333, 0.2241], ["Ga", 0.0, 0.0, 0.2241], ["Ga", 0.1667, 0.3333, 0.2241], ["Ga", 0.3333, 0.6667, 0.2241], ["Ga", 0.3333, 0.1667, 0.2241], ["Ga", 0.5, 0.5, 0.2241], ["Ga", 0.6667, 0.8333, 0.2241], ["Ga", 0.5, 0.0, 0.2241], ["Ga", 0.6667, 0.3333, 0.2241], ["Ga", 0.8333, 0.6667, 0.2241], ["Ga", 0.8333, 0.1667, 0.2241], ["N", 0.1667, 0.6667, 0.238], ["N", 0.3333, 1.0, 0.238], ["N", 0.1667, 0.1667, 0.238], ["N", 0.3333, 0.5, 0.238], ["N", 0.5, 0.8333, 0.238], ["N", 0.5, 0.3333, 0.238], ["N", 0.6667, 0.6667, 0.238], ["N", 0.8333, 1.0, 0.238], ["N", 0.6667, 0.1667, 0.238], ["N", 0.8333, 0.5, 0.238], ["N", 0.0, 0.8333, 0.238], ["N", 1.0, 0.3333, 0.238], ["H", 0.3333, 1.0, 0.26], ["H", 0.1667, 0.1667, 0.26], ["H", 0.3333, 0.5, 0.26], ["H", 0.5, 0.8333, 0.26], ["H", 0.6667, 0.6667, 0.26], ["H", 0.6667, 0.1667, 0.26], ["H", 0.8333, 0.5, 0.26], ["H", 0.0, 0.8333, 0.26], ["H", 1.0, 0.3333, 0.26], ["O", 0.0852, 0.3812, 0.8115], ["Er", 0.6527, 0.1453, 0.9348], ["O", 0.0354, 0.036, 0.9602], ["O", 0.1858, 0.6882, 0.6949], ["Nb", 0.1962, 0.1841, 0.9354], ["O", 0.6526, 0.8442, 0.8425], ["O", 0.5339, 0.5202, 0.9619], ["Er", 0.3195, 0.8375, 0.7946], ["O", 0.3324, 0.6754, 0.6456], ["O", 0.0013, 0.7306, 0.7205], ["O", 0.1589, 0.4799, 0.7252], ["O", 0.9907, 0.486, 0.7659], ["Er", 0.2038, 0.4868, 0.7733], ["O", 0.1517, 0.8161, 0.9589], ["Nb", 0.0888, 0.9479, 0.8739], ["O", 0.6702, 0.2725, 0.7697], ["O", 0.1663, 0.061, 0.7507], ["Er", 0.6182, 0.4411, 0.7901], ["O", 0.3366, 0.5445, 0.8487], ["O", 0.7034, 0.3211, 0.6473], ["O", 0.4107, 0.2676, 0.7994], ["O", 0.7607, 0.0549, 0.8983], ["Er", 0.0953, 0.2088, 0.7286], ["Nb", 0.9617, 0.6851, 0.8152], ["O", 0.5986, 0.4576, 0.6863], ["O", 0.9572, 0.8279, 0.8396], ["O", 0.871, 0.9899, 0.727], ["Er", 0.2193, 0.9135, 0.73], ["O", 0.7844, 0.7633, 0.6944], ["O", 0.3941, 0.0077, 0.7018], ["O", 0.9864, 0.475, 0.6488], ["Er", 0.8631, 0.9919, 0.9316], ["O", 0.6862, 0.8249, 0.6477], ["O", 0.2084, 0.047, 0.9122], ["O", 0.2803, 0.6834, 0.9069], ["Nb", 0.6247, 0.6255, 0.6702], ["O", 0.5395, 0.6546, 0.9082], ["O", 0.4738, 0.61, 0.6956], ["O", 0.7768, 0.0821, 0.8001], ["O", 0.804, 0.6434, 0.6453], ["Er", 0.8728, 0.3135, 0.7981], ["O", 0.0902, 0.061, 0.6934], ["O", 0.1784, 0.8407, 0.8784], ["O", 0.6437, 0.5598, 0.7521], ["O", 0.961, 0.1312, 0.8534], ["O", 0.3299, 0.179, 0.6462], ["Er", 0.2009, 0.6502, 0.8631], ["Er", 0.9711, 0.6557, 0.6721], ["O", 0.4032, 0.8237, 0.8391], ["Er", 0.3364, 0.8527, 0.6664], ["O", 0.3927, 0.6734, 0.7918], ["Er", 0.1705, 0.474, 0.9277], ["Nb", 0.2391, 0.1133, 0.7889], ["O", 0.9141, 0.4693, 0.7016], ["O", 0.8171, 0.1492, 0.6463], ["O", 0.4929, 0.9689, 0.9037], ["Nb", 0.7895, 0.0347, 0.7593], ["Nb", 0.8474, 0.2976, 0.6735], ["O", 0.4777, 0.9672, 0.9589], ["Er", 0.8629, 0.9593, 0.8207], ["Er", 0.251, 0.5183, 0.6789], ["O", 0.3263, 0.1842, 0.9619], ["Nb", 0.8991, 0.2224, 0.8778], ["O", 0.1448, 0.8156, 0.646], ["Er", 0.46, 0.4403, 0.7246], ["Er", 0.2739, 0.8908, 0.9222], ["O", 0.3983, 0.0251, 0.7628], ["Er", 0.8287, 0.7605, 0.7409], ["Nb", 0.5344, 0.5022, 0.9231], ["O", 0.4972, 0.5295, 0.6406], ["O", 0.7097, 0.5208, 0.9119], ["O", 0.9426, 0.7392, 0.7802], ["O", 0.9383, 0.9062, 0.8972], ["O", 0.6891, 0.2088, 0.6999], ["O", 0.1746, 0.3434, 0.6441], ["O", 0.2796, 0.3588, 0.7559], ["O", 0.7915, 0.3058, 0.9023], ["O", 0.6241, 0.0101, 0.7432], ["Er", 0.8528, 0.9804, 0.6768], ["O", 0.1958, 0.1211, 0.8583], ["O", 0.2112, 0.7362, 0.7547], ["Nb", 0.1806, 0.1893, 0.6633], ["O", 0.9424, 0.2209, 0.7587], ["O", 0.9999, 0.513, 0.9368], ["O", 0.678, 0.84, 0.9577], ["O", 0.266, 0.3258, 0.6944], ["Nb", 0.0557, 0.5777, 0.7303], ["Nb", 0.8701, 0.4949, 0.9093], ["O", 0.8145, 0.1389, 0.9584], ["O", 0.9663, 0.572, 0.8766], ["O", 0.3503, 0.3586, 0.914], ["O", 0.4861, 0.0366, 0.6443], ["O", 0.6665, 0.3169, 0.9578], ["O", 0.1256, 0.6765, 0.8186], ["O", 0.9649, 0.2361, 0.691], ["O", 0.2149, 0.9527, 0.8063], ["O", 0.08, 0.3973, 0.8783], ["O", 0.4844, 0.2538, 0.7246], ["Er", 0.5881, 0.9847, 0.8621], ["O", 0.0131, 0.0459, 0.6425], ["Nb", 0.4862, 0.6772, 0.8266], ["Nb", 0.5588, 0.1499, 0.7407], ["Er", 0.1738, 0.3016, 0.842], ["O", 0.0465, 0.1998, 0.9148], ["O", 0.8153, 0.4964, 0.8144], ["O", 0.7918, 0.8767, 0.7773], ["O", 0.1831, 0.3365, 0.9607], ["Er", 0.52, 0.2144, 0.6748], ["O", 0.7675, 0.2038, 0.85], ["Er", 0.4831, 0.7881, 0.9331], ["O", 0.5745, 0.5816, 0.8163], ["O", 0.324, 0.6349, 0.96], ["O", 0.0965, 0.1313, 0.8059]]}, "definitions": "The barrier for holes is the channel's valence edge less the insulator's, and that for electrons is the insulator's conduction edge less the channel's. By our own rule, the glass's valence edge passes over one filled level for every 20 anions, which in oxides usually puts it 0.2 to 0.7 eV under the highest, and with nitrogen can put it further. Its conduction edge passes over up to as many empty levels that are spread over fewer than ten atoms.", "run_times": ["r²SCAN and HSE06 on the channel's crystal in our DFT code (4 atoms): 11 s on 16 vCPUs (Intel Xeon).", "melt, quench and vibrations of the glass with PET-MAD, 6 runs (99 atoms): 992 to 2,217 s each on 4 vCPUs (AMD EPYC, Intel Xeon).", "r²SCAN relaxation of the glass in our DFT code, 6 runs (99 atoms): 224 to 645 s each on 16 vCPUs (AMD EPYC, Intel Xeon).", "levels of the glass in our DFT code, once with HSE06 and twice with dielectric-dependent PBE0, 6 runs (99 atoms): 274 to 378 s each on 16 vCPUs (AMD EPYC).", "melt and quench of the insulator on the channel with PET-MAD, 10 runs (281 atoms): 888 to 5,914 s each on 16 vCPUs (AMD EPYC, Intel Xeon).", "r²SCAN relaxation of the stack in our DFT code, 10 runs (371 atoms): 535 to 1,474 s each on 16 vCPUs (AMD EPYC, Intel Xeon)."]}